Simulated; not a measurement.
{"defect": "a vacancy of O", "passivant": "H and F", "place": "0.4 Å into the amorphous Al₂O₃ from interface 1, amorphous In₃GaZn₂O₈ under amorphous Al₂O₃", "stack": "amorphous Al₂O₃ on amorphous In₃GaZn₂O₈", "series": ["the passivants of one O vacancy (at O134, a vacancy of O) in a stack of amorphous Al₂O₃ on amorphous In₃GaZn₂O₈, by the passivant", "H and F, at the vacancy that O134 leaves in a stack of amorphous Al₂O₃ on amorphous InGa₃Zn₂O₈, and in stacks made from the same glass, by the channel's share of In among In and Ga"], "model": "The clean cell has 270 atoms and is 11.0 × 11.0 Å in the plane. It repeats 15 Å of amorphous In₃GaZn₂O₈ and 12 Å of amorphous Al₂O₃, with no vacuum. The periodic stack has 15 Å of amorphous In₃GaZn₂O₈ and 12 Å of amorphous Al₂O₃, with two abrupt interfaces and no hydrogen. Both glasses were melted and quenched together, with walls to keep their cations from mixing, on the learned potential NEP89, and then annealed on the learned potential PET-MAD, while a restraint kept the layers from polarising along the normal. This one was chosen from 8 that r²SCAN relaxed, by their energies, gaps, built-in fields and odd coordinations. It was quenched as InGaZnO₄, and In then replaced half of the Ga, evenly in depth and on the sites with more neighbours. r²SCAN aged it by keeping whichever of 882 local disturbances lowered it, and relaxed its atoms and its period at a fixed area. The glass rearranged on that replacement, with atoms moving by up to 2.1 Å, so a site may have other neighbours than in the InGaZnO₄ stack. It is one model of many possible local structures.", "method": "Plane-wave PAW DFT in our DFT code, with waves that fade out about a cutoff of 510 eV and end at 561, the one k-point (¼, ¼, ¼) and 0.01 eV of Gaussian smearing. The meta-GGA r²SCAN and the screened hybrid HSE06 each relaxed all the atoms, at a fixed lattice. The learned potential PET-MAD, which knows no charge, relaxed 52 starts of the bare defect and 104 with the passivant, and proposed their forms. Rough neutral single points, and then the relaxed states' orbitals, suggested which charges could be stable with the Fermi level between about -0.1 and 3.9 eV on HSE06's scale below. No charge past ±4 was tried, nor past ±2 in a cell that differs from the clean one only by an O atom or an added H. r²SCAN relaxed the likeliest forms, and any that were built by rule, with the charge +2, +1 or 0 when bare and +2 or 0 with the passivant. In each charge that the bare defect or the passivated one held, it also relaxed any new form among the lowest two that another learned potential found from those forms and 32 or more distortions. For the bare and the passivated defect that search had two rounds, whose starts and forms are counted together, repeats included. The second had more and other distortions, and handed up to twice as many forms to r²SCAN. HSE06 relaxed the lowest of them, and further starts. Each charge's lowest state was then solved again with a free spin and a search for lower electronic states. A charge counts only if it stays at the defect, and its periodic images are removed by this study's own solution of Komsa and Pasquarello's model for layered dielectrics. The single points are only of the charges that HSE06 holds. So small a cell can't show a shallow level. A layer's band edges are calculated apart, in the same functional on a k-mesh, and lined up by the potential at its inner atoms. They are the bulk material's, and lack a thin layer's confinement, though a monolayer's are those of the lone sheet. A crystal's have r²SCAN's shift from spin–orbit coupling, which nothing else has, and a glass's lie in the tails of its bands. No energy has vibrations or temperature.", "known_errors": "Against 10 measured activation energies of H₂'s reaction with dangling bonds and of the H's loss, with zero-point terms, HSE06 was 0.35 eV off on average (16% of their size). That missed our marks, but beat predicting no change between like cases. The others' mean misses were: HISS 0.36 eV (17%), r²SCAN 0.39 eV (18%). At the Si and Ge of a channel, its barriers counted from H₂ in the gas were on average 0.33 eV too low (21%), and its energies to free an H atom 0.48 eV too high (18%). Some of the measured barriers count from H₂ dissolved in the oxide, which could move that first error by 0.1 eV (6%) either way. Those are all in Si, SiGe, SiC or SiO₂, and no other material's, passivant's or step's energy was checked. r²SCAN's anharmonic X–H stretches were on average 2.6% from 12 measured ones, some of them on free surfaces. That failed our check, as it did no better between like cases than predicting no change. Against 10 measured levels of dangling bonds at Si and SiC under SiO₂, HSE06 was 0.58 eV off on average (28% of the gap). That failed our check, as it did no better between like cases than predicting no change. On Si its +1/0 levels were on average 0.31 eV too low (28%), and its 0/−1 levels 0.13 eV too high (12%). On SiC those of a C adatom over a second-layer C, which may not be the measured centre, were 2.01 eV too high (62%). Against 46 measured levels of main-group defects in bulk crystals, placed in the middle of such stacks' channels, HSE06 gave a value for 43, and was 0.13 eV off on average (7% of the gap). That missed our marks, but beat predicting no change between like cases. Against 24 measured levels of transition metals placed likewise, HSE06 was 0.18 eV off on average (13% of the gap). That passed our check. Against 9 measured levels in insulators, which are less surely assigned, HSE06 gave a value for 7, and was 0.54 eV off on average (8% of the insulator's calculated gap), mostly too low. That missed our marks, but beat predicting no change between like cases. Against 36 measured valence offsets at insulators, HSE06 was 0.73 eV off on average (36% of their size), mostly too low. That missed our marks, but beat predicting no change between like cases. HSE06's isotropic hyperfine couplings were a median of 22% from 9 measured ones. That missed our marks, but beat predicting no change between like cases. A 4×4 k-mesh moved r²SCAN's formation energies of seven defects by up to 0.03 eV (about 1%) in a stack on Si that is 12 Å wide, and a Si vacancy's by 0.18 eV (about 5%) in one of 11 Å. The search for forms had one round unless the method says two, and it can miss a lower one, above all in a glass. After one round, a harder search put some charge over 0.1 eV lower in r²SCAN in 18 of 70 random defects, by 0.55 eV on average (19% of those formation energies) and up to 1.3. After two, a third round did so in 8 of 50 others, by 0.47 eV on average (23% of those formation energies) and up to 1.0. A state with fewer than two unpaired electrons had our DFT code's light search for lower electronic states, and its standard one lowered none of 180 such states. In 139 defects, VASP's r²SCAN levels on the same structures differed by 0.02 eV on average (0.8% of the first layer's HSE06 gap). In 73 cases drawn at random, a wider search from another seed found a passivated form over 0.1 eV lower in r²SCAN for 21, by up to 3.44 eV (74% of its binding energy). In 69 cases, VASP's r²SCAN binding energy on the same structures differed by 0.03 eV on average (0.5%).", "notes": ["In HSE06 the valence band of amorphous Al₂O₃ reaches into the gap of amorphous In₃GaZn₂O₈, to 0.15 eV, so a level or a Fermi level under that lies in that band.", "Bare: No vacancy was annealed. An ionic glass can close up around an ionised one, so charge +2 may reach lower forms, which would raise its levels. In two bulk cells of amorphous IGZO, anneals gained 0.5 to 0.9 eV, though much of that may have been the glass's own ageing.", "Bare: The defect may have further levels in its own layer's wider gap, since a charge whose orbital lies in the bands of amorphous In₃GaZn₂O₈ can't be kept on it here.", "Bare: At a level outside the gap of amorphous In₃GaZn₂O₈, one of the two charges would in time give its carrier to those bands. It stays at the defect here, since this thin cell's gap is wider or its own atoms hold it.", "With the passivant: Other charges were tried only in r²SCAN, which gave none that HSE06 took up. This cell can't show a shallow level.", "With the passivant: The defect may have further levels in its own layer's wider gap, since a charge whose orbital lies in the bands of amorphous In₃GaZn₂O₈ can't be kept on it here.", "With the passivant: In charge +2 it lies 1.5 Å into the amorphous Al₂O₃ from interface 1, amorphous In₃GaZn₂O₈ under amorphous Al₂O₃.", "Bare: In a separate study of the same states, a cell of twice the area moved HSE06's level +2/+1 by -0.23 eV (10% of the gap). So the levels aren't converged to better than that."], "conventions": "Edges, levels and orbitals count from each functional's own valence edge of amorphous In₃GaZn₂O₈, where that layer comes nearest to the bare defect. A built-in field makes that edge vary with depth, which moves any energy that changes the charge. A binding energy is what it takes to remove the passivant, and a reaction energy is negative where passivation gives energy off. An energy at an edge or at mid-gap has the Fermi level there in amorphous In₃GaZn₂O₈, and each defect in its lowest held charge. Atoms keep their numbers in the clean stack, added ones follow those, and z runs across the layers. Each near atom is at its periodic image nearest the defect, so a bond may cross the cell's edge. An IAO charge is an atom's charge in our DFT code's intrinsic atomic orbitals.", "band_edges_eV": {"HSE06": {"amorphous In₃GaZn₂O₈": {"valence": 0.0, "conduction": 2.26}, "amorphous Al₂O₃": {"valence": 0.15, "conduction": 5.59}}, "HISS": {"amorphous In₃GaZn₂O₈": {"valence": 0.0, "conduction": 3.19}, "amorphous Al₂O₃": {"valence": 0.07, "conduction": 6.57}}, "TASK": {"amorphous In₃GaZn₂O₈": {"valence": 0.0, "conduction": 2.07}, "amorphous Al₂O₃": {"valence": 0.04, "conduction": 6.15}}, "r²SCAN": {"amorphous In₃GaZn₂O₈": {"valence": 0.0, "conduction": 1.18}, "amorphous Al₂O₃": {"valence": 0.14, "conduction": 4.51}}}, "binding_energy_eV": {"against a free H atom and a free F atom": {"with both in charge +2": {"HSE06": 7.43, "HISS": 7.61, "r²SCAN": 7.81}, "at the valence edge": {"HSE06": 7.43, "HISS": 7.61, "r²SCAN": 7.81}, "at mid-gap": {"HSE06": 7.43, "HISS": 7.61, "r²SCAN": 7.81}, "at the conduction edge": {"HSE06": 7.43, "HISS": 7.61, "r²SCAN": 7.81}}}, "reaction_energy_at_mid-gap_eV": {"exchanging atoms with H₂ molecules and F₂ molecules": {"HSE06": -4.39, "HISS": -4.7, "r²SCAN": -4.62}, "from HF": {"HSE06": -1.48, "HISS": -1.66, "r²SCAN": -1.8}}, "effect on the gap of amorphous In₃GaZn₂O₈": {"bare, it has the charge +2 across the gap, as a fixed charge or an ionised donor; with the passivant, it has the charge +2 across the gap, as a fixed charge or an ionised donor": ["HSE06", "HISS", "r²SCAN"]}, "lowest_held_charges_as_the_Fermi_level_rises_through_that_gap": {"bare": {"HSE06": ["+2"], "HISS": ["+2"], "TASK": ["+2"], "r²SCAN": ["+2"]}, "passivated": {"HSE06": ["+2"], "HISS": ["+2"], "r²SCAN": ["+2"]}}, "charge_transition_levels_eV": {"bare": {"+2/0": {"HSE06": 3.93, "HISS": 4.51, "TASK": 3.31, "r²SCAN": 3.06}, "+1/0, which are never the lowest together in HSE06": {"HSE06": 2.82, "HISS": 3.44, "TASK": 2.08}}, "passivated": "No deep level was found."}, "agreement_of_the_functionals": {"spread_of_the_binding_energy_at_mid-gap": "0.38 eV, or 5% of HSE06's binding energy", "all_give_the_reaction_with_the_elements_one_sign": true, "all_give_one_effect_on_the_gap": true}, "bare_at_mid-gap_in_HSE06": [{"charge": "+2", "net_spin_moment_mu_B": 0, "atoms": [{"atom": "Al149", "bonds_angstrom": {"O204": 1.699, "O105": 1.704, "O130": 1.744, "O246": 1.783}, "bond_angles_degrees": [99.4, 103.0, 107.1, 111.5, 113.5, 120.9], "iao_charge": 1.29, "iao_charge_in_the_clean_stack": 1.31}, {"atom": "Al182", "bonds_angstrom": {"O210": 1.758, "O113": 1.819, "O62": 1.842, "O115": 1.908, "O98": 2.135}, "iao_charge": 1.36, "iao_charge_in_the_clean_stack": 1.36}, {"atom": "Al179", "bonds_angstrom": {"O112": 1.733, "O216": 1.786, "O106": 1.79, "O62": 1.791}, "bond_angles_degrees": [92.5, 99.2, 105.7, 115.9, 117.2, 124.3], "iao_charge": 1.29, "iao_charge_in_the_clean_stack": 1.27}, {"atom": "In40", "bonds_angstrom": {"O78": 2.043, "O90": 2.06, "O130": 2.098, "O103": 2.116, "O246": 2.345}, "iao_charge": 1.25, "iao_charge_in_the_clean_stack": 1.28}, {"atom": "O105", "bonds_angstrom": {"Al149": 1.704, "Al169": 1.743, "Al153": 1.956}, "bond_angles_degrees": [94.7, 120.9, 143.8], "iao_charge": -0.92, "iao_charge_in_the_clean_stack": -0.91}, {"atom": "Zn47", "bonds_angstrom": {"O246": 1.947, "O216": 1.973, "O226": 1.999, "O268": 2.119}, "bond_angles_degrees": [76.8, 95.6, 103.7, 111.8, 131.5, 141.3], "iao_charge": 1.55, "iao_charge_in_the_clean_stack": 1.53}, {"atom": "O240", "bonds_angstrom": {"Al164": 1.753, "Al153": 1.823, "Al172": 1.916}, "bond_angles_degrees": [96.2, 125.2, 126.4], "iao_charge": -0.91, "iao_charge_in_the_clean_stack": -0.94}], "distances_across_the_defect_angstrom": {"Al182–Al179": 3.41, "Al149–Al179": 4.9, "Al149–Al182": 5.16}, "new_bonds_angstrom": {"Ga18–O129": 2.12, "Zn47–O268": 2.12, "O98–Al182": 2.14, "O105–Al153": 1.96, "O115–Al182": 1.91, "Al149–O246": 1.78}, "broken_bonds_angstrom": {"In40–O105": 3.56, "Zn47–O240": 3.02}, "largest_move_of_a_host_atom_angstrom": {"within 5 Å": 1.26, "beyond": 0.75}, "included_correction_for_periodic_images_eV": 0.23}], "passivated_in_HSE06": [{"charge": "+2", "net_spin_moment_mu_B": 0, "atoms": [{"atom": "H271", "bonds_angstrom": {"O239": 0.971}, "iao_charge": 0.41}, {"atom": "F272", "bonds_angstrom": {"Al182": 1.73}, "iao_charge": -0.54}, {"atom": "Al149", "bonds_angstrom": {"O204": 1.703, "O105": 1.708, "O130": 1.742, "O246": 1.802}, "bond_angles_degrees": [98.1, 99.6, 107.6, 110.4, 115.8, 122.3], "iao_charge": 1.3, "iao_charge_in_the_clean_stack": 1.31}, {"atom": "Al182", "bonds_angstrom": {"F272": 1.73, "O210": 1.774, "O113": 1.783, "O62": 1.802}, "bond_angles_degrees": [90.7, 97.2, 100.1, 105.4, 109.4, 143.9], "iao_charge": 1.39, "iao_charge_in_the_clean_stack": 1.36}, {"atom": "Al179", "bonds_angstrom": {"O112": 1.743, "O106": 1.787, "O216": 1.807, "O62": 1.81}, "bond_angles_degrees": [91.5, 96.6, 107.4, 112.7, 117.7, 126.0], "iao_charge": 1.29, "iao_charge_in_the_clean_stack": 1.27}, {"atom": "In40", "bonds_angstrom": {"O78": 2.046, "O90": 2.059, "O130": 2.091, "O103": 2.115, "O246": 2.328}, "iao_charge": 1.25, "iao_charge_in_the_clean_stack": 1.28}, {"atom": "O105", "bonds_angstrom": {"Al149": 1.708, "Al169": 1.745, "Al153": 1.938}, "bond_angles_degrees": [95.8, 123.7, 139.2], "iao_charge": -0.92, "iao_charge_in_the_clean_stack": -0.91}, {"atom": "Zn47", "bonds_angstrom": {"O246": 1.959, "O216": 1.965, "O226": 2.008, "O268": 2.182}, "bond_angles_degrees": [74.9, 98.1, 103.2, 110.8, 131.8, 142.4], "iao_charge": 1.54, "iao_charge_in_the_clean_stack": 1.53}], "distances_across_the_defect_angstrom": {"Al182–Al179": 2.95, "Al149–Al182": 4.28, "Al149–Al179": 4.84}, "new_bonds_angstrom": {"Zn47–O268": 2.18, "O105–Al153": 1.94, "Al149–O246": 1.8, "Al182–F272": 1.73, "O239–H271": 0.97}, "broken_bonds_angstrom": {"In40–O105": 3.57, "Zn47–O240": 3.0}, "largest_move_of_a_host_atom_angstrom": {"within 5 Å": 1.21, "beyond": 0.7}, "included_correction_for_periodic_images_eV": 0.23, "near_atoms_angstrom": {"F272": [-0.37, -0.32, -1.15], "Al182": [-1.01, 0.96, -0.17], "O210": [-1.03, 0.07, 1.37], "Al171": [-0.13, -1.51, 1.39], "O82": [1.63, -0.8, 1.1], "O113": [0.28, 2.2, -0.12], "H271": [0.82, 0.84, 2.21], "O105": [2.46, 0.35, -1.19], "O62": [-2.67, 0.61, -0.75], "Al169": [1.86, 1.96, -0.9], "Al149": [2.2, -0.95, -2.27], "Al179": [-2.63, -0.74, -1.96], "O239": [1.04, 0.76, 3.15], "Al153": [3.38, 0.17, 0.5], "O204": [2.14, -2.38, -1.35], "O228": [0.28, -1.54, 3.19], "O106": [-2.35, -2.46, -1.59], "Al176": [2.25, -0.75, 2.96], "O130": [1.1, -0.64, -3.59], "Al156": [-0.59, -0.05, 3.94], "O112": [-1.91, -0.41, -3.52], "O202": [3.57, 0.29, 2.31], "O196": [-1.0, 1.75, 3.93], "Al189": [0.69, 2.49, 3.87], "O66": [2.36, 2.94, 3.1], "O216": [-4.41, -1.0, -2.05], "O246": [3.74, -0.87, -3.21], "O226": [5.11, 0.74, -0.1], "Zn47": [4.95, 0.08, -1.99], "In40": [2.51, 0.35, -4.76], "O268": [4.62, 2.24, -2.11], "O90": [1.71, 2.03, -5.65], "O78": [2.96, -1.35, -5.8], "O103": [4.37, 1.31, -5.1]}}], "hydrogen's_vibrations_in_r²SCAN": {"charge": "+2", "stretches_with_only_that_bond's_atoms_moving_per_cm": [{"bond": "O239–H271", "length_angstrom": 0.974, "with_H": {"harmonic": 3602, "anharmonic_fundamental": 3417}, "with_D": {"harmonic": 2622, "anharmonic_fundamental": 2524}}]}, "higher_forms_with_the_passivant": {"charge +2": {"HSE06": [{"eV_higher": 0.05, "net_spin_moment_mu_B": 0, "new_bonds_angstrom": {"Ga18–O129": 2.12, "Zn47–O268": 2.2, "O98–Al182": 2.25, "O105–Al153": 1.94, "O115–Al182": 1.88, "Al149–O246": 1.79, "Al171–F272": 1.93, "Al179–F272": 1.96, "O239–H271": 0.97}, "broken_bonds_angstrom": {"In40–O105": 3.54, "Zn47–O240": 3.03}}], "r²SCAN": [{"eV_higher": 0.05, "net_spin_moment_mu_B": 0, "new_bonds_angstrom": {"In38–O138": 2.43, "Zn47–O268": 2.18, "O98–Al182": 2.26, "O105–Al153": 1.94, "O115–Al182": 1.89, "Al149–O246": 1.8, "Al171–F272": 1.93, "Al179–F272": 1.96, "O239–H271": 0.97}, "broken_bonds_angstrom": {"In40–O105": 3.53}}, {"eV_higher": 0.17, "net_spin_moment_mu_B": 0, "new_bonds_angstrom": {"Zn47–O268": 2.17, "O82–H271": 0.97, "O105–Al153": 1.92, "Al149–O246": 1.79, "Al170–O222": 2.26, "Al179–F272": 2.17, "Al182–F272": 1.81}, "broken_bonds_angstrom": {"In40–O105": 3.66, "O82–Al153": 2.52, "O97–Al187": 2.38, "Al165–O222": 2.72}}, {"eV_higher": 0.31, "net_spin_moment_mu_B": 0, "new_bonds_angstrom": {"Ga11–O264": 2.26, "Zn44–O104": 2.17, "O105–Al153": 1.98, "O115–Al182": 2.23, "Al149–F272": 1.81, "Al182–F272": 1.92, "O239–H271": 0.98}, "broken_bonds_angstrom": {"In40–O105": 3.29, "Zn44–O264": 2.48}}, {"eV_higher": 0.37, "net_spin_moment_mu_B": 0, "new_bonds_angstrom": {"Ga11–O264": 2.14, "Zn44–O104": 2.15, "O84–Al182": 1.95, "O105–Al153": 1.94, "Al149–O246": 1.84, "Al182–F272": 1.73, "O210–H271": 0.98}, "broken_bonds_angstrom": {"In40–O105": 3.53, "Zn44–O264": 2.5}}, {"eV_higher": 0.86, "net_spin_moment_mu_B": 0, "new_bonds_angstrom": {"Ga11–O264": 2.1, "Zn44–O104": 2.09, "O84–Al182": 1.96, "O115–Al182": 2.26, "Al149–F272": 1.78, "Al182–F272": 1.9, "O210–H271": 0.99}, "broken_bonds_angstrom": {"Zn44–O264": 2.71}}]}}, "charges_tried_and_not_held_with_the_passivant": {"r²SCAN": {"0": "an electron lay in the stack's own empty states, wholly or in part"}}, "run_times": ["r²SCAN relaxation in our DFT code, 27 runs (269 to 271 atoms): 64 to 726 s each on 16 vCPUs (AMD EPYC, Intel Xeon).", "search of the defect's forms with the learned potential PET-MAD, 4 runs (269 to 271 atoms): 215 to 968 s each on 16 vCPUs (AMD EPYC, Intel Xeon).", "r²SCAN single point with a search for lower states in our DFT code, 4 runs (269 to 271 atoms): 129 to 232 s each on 16 vCPUs (AMD EPYC, Intel Xeon).", "r²SCAN rough single points on the proposed forms in our DFT code, 12 runs (269 to 271 atoms): 85 to 296 s each on 16 vCPUs (AMD EPYC, Intel Xeon).", "relaxations with a learned potential, and not DFT, 6 runs (269 to 271 atoms): 9 to 22 s each on one shared H100.", "HSE06 relaxation in our DFT code, 3 runs (270 to 271 atoms): 17 to 32 s each on one H200.", "HSE06 single point with a search for lower states in our DFT code (270 atoms): 598 s on 32 vCPUs (AMD EPYC).", "HSE06 relaxation in our DFT code, 2 runs (269 atoms): 411 to 464 s each on 16 vCPUs (AMD EPYC).", "HSE06 relaxation in our DFT code (269 atoms): 32 s on one H100.", "HSE06 single point with a search for lower states in our DFT code, 3 runs (269 to 271 atoms): 36 to 44 s each on one H200.", "HSE06 single point with a search for lower states in our DFT code (269 atoms): 44 s on one H100.", "HISS single point with a search for lower states in our DFT code, 4 runs (269 to 271 atoms): 53 to 63 s each on one H200.", "HISS single point with a search for lower states in our DFT code (270 atoms): 909 s on 32 vCPUs (Intel Xeon).", "TASK single point with a search for lower states in our DFT code, 4 runs (269 to 270 atoms): 136 to 293 s each on 16 vCPUs (AMD EPYC).", "r²SCAN displacements of hydrogen in our DFT code (271 atoms): 323 s on 16 vCPUs (AMD EPYC)."]}